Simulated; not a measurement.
{"material": "amorphous SiO₂/largely crystalline HfO₂ with an oxide layer of 75% Al and 25% Po", "family": "dipole layers between amorphous silica and largely crystalline hafnia", "design": {"dopant": "Po", "codopant": "Al", "share": 75}, "added_cations_1e14_per_cm2": {"Al": 5.44, "Po": 1.81}, "method": "Learned potentials made this structure. NEP89 quenched the two films, and PET-MAD relaxed them, and then, with every mass set to 25 u, melted the middle of the stack at 5000 K, held it at 3200 K for 4.5 ps, cooled it to 1400 K in 9 ps and then to 100 K, and relaxed it. r²SCAN at 500 eV (PAW, Γ point, dipole correction) then relaxed it for up to 12 steps, towards 0.12 eV/Å. Atoms tagged 0 stayed where the potentials put them, and those tagged 2 moved as one body. The undoped stacks' and crystalline oxides' values were calculated beforehand in the DFT code, with the same PAW files. A threshold shift is the vacuum step of a blank, which is the same stack with a layer of HfO₂, less this stack's.", "check_against_measurements": "This method missed its check: for six elements, differences between mean shifts were 0.32 V off, where 0.25 was allowed and predicting no change gives 0.44. That supports a large change's direction, and not its size. The other quantities are unchecked. Measured with Al alone, in other stacks: +40 mV for each 10¹⁴/cm² (Suarez-Segovia et al., IEEE Electron Device Letters), and +0.12 V for 0.56 nm of its oxide (Zheng et al., IEEE Transactions on Electron Devices, 2022). No measured shift was compared for Po.", "limits": "There is no silicon channel, gate metal or fixed charge, and the layer was put at the interface by hand. The potentials have no explicit long-range electrostatics. PET-MAD's energies favour large dipoles more than r²SCAN's do, so it probably exaggerates differences between layers. The slab's free faces can set its gap. The melt's height is fixed by an assumed volume for each oxide, which the added thickness mostly repeats.", "note": "This is one small glass. Its step scatters from glass to glass by 0.6 to 1.2 V, depending on the layer, so only the mean of many is a prediction. A state's shares are as the DFT code divides it among the atoms, and another division would give other shares.", "zero_of_the_shifts": "The blank only adds HfO₂ to HfO₂, which should shift nothing, yet its vacuum step lies 0.26 ± 0.05 V from that of the stack with no layer, for an unknown cause. So the zero of these shifts is unsure by about that much, and those from the blank were mostly more negative than the measured ones.", "threshold_shift_of_all_cells_V": {"mean": -0.368, "standard_error": 0.079, "cells": 126, "mean_from_the_stack_with_no_layer": -0.106}, "r2SCAN": {"vacuum_step_hafnia_less_silica_eV": -1.886, "slab_gap_eV": 3.181, "highest_filled_state_shares": {"O": 0.94, "Si": 0.01, "Hf": 0.02, "Al": 0.0, "Po": 0.02}, "lowest_empty_state_shares": {"O": 0.46, "Si": 0.01, "Hf": 0.02, "Al": 0.01, "Po": 0.5}, "threshold_shift_V": 0.859, "largest_force_left_eV_per_angstrom": 0.069, "dopants": {"Al": {"effective_coordination_number": 4.47, "oxygen_bond_angstrom": 1.818, "share_of_its_oxygens_on_Si": 0.26, "share_of_its_oxygens_on_Hf": 0.63}, "Po": {"effective_coordination_number": 3.4, "oxygen_bond_angstrom": 2.075, "share_of_its_oxygens_on_Si": 0.29, "share_of_its_oxygens_on_Hf": 0.43}}, "Si_O_Si_bridges": 44, "oxygens_on_one_Si": 8, "O_O_bonds": 0}, "structure_from_the_learned_potentials": {"cell_angstrom": [10.5, 10.5, 29.0], "elements": "O Si O Si O O O O O O Si O Si O O O O Si O Si O O O Si O O Si O O O O Si Si Si O O Si O Si O O O O O O O Si Si Si O Si O Si Si O Si O O O O Si O Si Si O O O O O O Si O O Hf O O O O O O O Hf O O Hf O O Hf Hf Hf Hf O O O O O Hf O O O O O Hf O Hf Hf Hf O Hf O Hf Hf O O O Hf O Hf Hf O O O O Hf O O O O O O Hf O O Hf O O Hf O O Hf Hf O O O Al O Al O Al O O O O Po Al Al O O O O O O O Po Al", "tags": "100011000101101101011011100110011111000111001110001001111000010000000100112112122211122211122211212112212121122112112112212212222112221121122211111111111111111111111", "positions_angstrom": [[1.008, 3.603, 10.294], [8.499, 0.38, 6.625], [6.005, 5.307, 8.217], [9.253, 5.872, 7.16], [8.018, 2.357, 11.871], [6.995, 3.879, 10.101], [2.183, 1.842, 8.406], [8.112, 10.235, 8.068], [0.698, 2.908, 6.486], [6.332, 8.959, 9.545], [9.8, 2.844, 7.333], [9.46, 5.247, 10.442], [1.007, 2.124, 9.539], [5.594, 0.103, 7.599], [6.438, 3.505, 17.0], [7.377, 8.49, 12.057], [1.512, 9.627, 8.074], [6.4, 7.99, 10.85], [10.091, 1.973, 8.669], [8.766, 6.632, 9.978], [4.402, 3.958, 10.034], [7.318, 10.379, 5.613], [6.653, 0.904, 10.078], [4.184, 3.575, 11.613], [6.584, 0.459, 12.894], [7.854, 5.862, 6.328], [1.434, 7.113, 6.311], [3.62, 10.166, 11.262], [2.734, 8.113, 10.001], [1.994, 0.681, 6.045], [9.397, 4.352, 7.699], [8.931, 8.951, 11.777], [2.563, 0.812, 11.715], [0.268, 4.713, 11.251], [9.776, 6.225, 13.905], [2.398, 8.238, 12.566], [5.011, 2.874, 6.41], [5.503, 6.865, 6.11], [4.252, 7.87, 6.118], [7.173, 6.644, 10.338], [10.054, 8.799, 12.888], [1.299, 1.024, 10.698], [9.069, 6.907, 8.424], [4.816, 9.271, 5.402], [9.476, 7.925, 10.636], [3.411, 4.74, 12.401], [7.134, 3.689, 11.713], [2.5, 8.381, 8.466], [2.096, 2.129, 6.801], [8.59, 2.023, 6.603], [3.451, 8.552, 11.36], [5.71, 4.23, 5.829], [5.738, 3.947, 9.094], [9.133, 4.744, 13.59], [7.818, 4.842, 12.629], [7.425, 0.88, 11.56], [10.291, 3.972, 12.669], [1.685, 7.072, 7.93], [0.053, 6.23, 6.192], [9.991, 10.393, 6.319], [1.025, 9.971, 6.544], [5.646, 3.41, 12.284], [6.66, 10.376, 8.781], [6.28, 5.552, 6.616], [3.852, 8.416, 7.585], [5.303, 1.534, 5.528], [3.381, 3.003, 6.376], [5.571, 2.79, 7.955], [1.128, 8.597, 5.716], [2.014, 0.327, 13.174], [5.718, 0.02, 5.976], [2.946, 6.941, 5.625], [9.833, 4.819, 18.047], [8.753, 9.034, 17.814], [6.471, 9.154, 21.778], [5.687, 6.184, 17.527], [1.253, 0.046, 20.009], [6.469, 3.908, 21.779], [8.033, 5.267, 20.006], [8.222, 3.582, 23.59], [8.221, 8.833, 23.591], [4.719, 5.022, 22.073], [1.155, 7.768, 14.58], [8.816, 4.016, 14.978], [10.022, 1.313, 19.437], [9.97, 9.156, 21.775], [1.228, 1.139, 23.538], [8.22, 10.27, 22.065], [1.226, 4.174, 17.7], [3.015, 1.557, 19.302], [5.074, 7.511, 15.944], [9.973, 1.181, 21.584], [4.722, 1.139, 23.537], [2.967, 3.909, 21.78], [8.344, 2.167, 18.605], [7.985, 7.581, 18.963], [4.722, 10.269, 22.066], [4.732, 10.452, 19.882], [1.218, 3.579, 23.598], [6.482, 8.633, 15.201], [4.793, 7.68, 19.764], [6.47, 6.432, 21.588], [2.97, 7.685, 23.17], [3.029, 5.326, 17.836], [2.97, 2.432, 23.165], [8.286, 2.96, 16.607], [9.971, 2.435, 23.166], [1.025, 6.043, 11.775], [6.509, 0.12, 14.878], [1.216, 8.832, 23.592], [1.22, 5.02, 22.072], [9.727, 6.253, 19.408], [10.431, 8.086, 18.846], [2.973, 1.186, 21.578], [8.344, 10.493, 19.995], [3.065, 6.402, 19.493], [4.716, 3.58, 23.594], [6.396, 6.492, 19.413], [4.763, 4.015, 17.952], [9.973, 3.904, 21.779], [8.213, 1.142, 23.535], [9.341, 7.878, 16.363], [1.226, 6.392, 23.542], [1.219, 10.272, 22.065], [2.464, 3.145, 14.83], [2.975, 6.435, 21.586], [2.969, 9.16, 21.783], [9.97, 6.431, 21.588], [8.222, 6.391, 23.543], [3.631, 8.79, 15.076], [6.665, 0.953, 19.244], [6.468, 1.182, 21.579], [4.722, 8.829, 23.591], [6.471, 7.683, 23.17], [3.05, 2.878, 17.739], [1.219, 5.466, 19.816], [9.971, 7.688, 23.167], [4.761, 5.057, 19.835], [2.492, 8.23, 18.939], [6.468, 2.434, 23.163], [8.222, 5.021, 22.07], [4.72, 6.389, 23.547], [0.218, 2.609, 16.638], [0.97, 5.487, 16.098], [10.433, 6.839, 15.497], [5.03, 2.359, 19.165], [4.083, 9.099, 18.942], [8.766, 10.486, 11.323], [1.161, 9.386, 18.672], [10.296, 10.433, 17.949], [4.85, 0.703, 15.658], [1.112, 2.571, 19.319], [4.902, 7.819, 11.471], [0.966, 1.746, 14.877], [0.601, 7.384, 12.856], [2.186, 9.212, 14.149], [2.839, 0.008, 18.011], [1.894, 0.027, 15.598], [7.034, 10.205, 17.783], [4.607, 8.891, 17.304], [7.946, 1.303, 15.634], [3.361, 2.2, 11.776], [4.209, 5.834, 15.086], [2.529, 5.19, 14.224], [3.621, 10.16, 16.328]]}, "structure_after_r2SCAN": {"cell_angstrom": [10.5, 10.5, 29.0], "elements": "O Si O Si O O O O O O Si O Si O O O O Si O Si O O O Si O O Si O O O O Si Si Si O O Si O Si O O O O O O O Si Si Si O Si O Si Si O Si O O O O Si O Si Si O O O O O O Si O O Hf O O O O O O O Hf O O Hf O O Hf Hf Hf Hf O O O O O Hf O O O O O Hf O Hf Hf Hf O Hf O Hf Hf O O O Hf O Hf Hf O O O O Hf O O O O O O Hf O O Hf O O Hf O O Hf Hf O O O Al O Al O Al O O O O Po Al Al O O O O O O O Po Al", "tags": "100011000101101101011011100110011111000111001110001001111000010000000100112112122211122211122211212112212121122112112112212212222112221121122211111111111111111111111", "positions_angstrom": [[1.074, 3.616, 10.232], [8.499, 0.38, 6.625], [6.005, 5.307, 8.217], [9.253, 5.872, 7.16], [8.133, 2.378, 11.787], [7.021, 3.888, 10.072], [2.183, 1.842, 8.406], [8.112, 10.235, 8.068], [0.698, 2.908, 6.486], [6.343, 8.94, 9.509], [9.8, 2.844, 7.333], [9.525, 5.251, 10.426], [1.012, 2.127, 9.517], [5.594, 0.103, 7.599], [6.669, 3.463, 16.871], [7.452, 8.544, 12.001], [1.512, 9.627, 8.074], [6.461, 8.004, 10.825], [10.091, 1.973, 8.669], [8.816, 6.629, 9.978], [4.42, 3.949, 10.03], [7.318, 10.379, 5.613], [6.682, 0.876, 10.103], [4.252, 3.546, 11.6], [6.814, 0.489, 12.936], [7.854, 5.862, 6.328], [1.434, 7.113, 6.311], [3.677, 10.167, 11.154], [2.781, 8.073, 9.979], [1.994, 0.681, 6.045], [9.397, 4.352, 7.699], [9.014, 8.982, 11.741], [2.618, 0.803, 11.633], [0.362, 4.729, 11.186], [9.895, 6.263, 13.757], [2.462, 8.242, 12.484], [5.011, 2.874, 6.41], [5.503, 6.865, 6.11], [4.252, 7.87, 6.118], [7.232, 6.646, 10.356], [10.138, 8.85, 12.86], [1.319, 1.034, 10.675], [9.069, 6.907, 8.424], [4.816, 9.271, 5.402], [9.565, 7.896, 10.655], [3.486, 4.719, 12.359], [7.202, 3.681, 11.672], [2.5, 8.381, 8.466], [2.096, 2.129, 6.801], [8.59, 2.023, 6.603], [3.526, 8.555, 11.298], [5.71, 4.23, 5.829], [5.738, 3.947, 9.094], [9.244, 4.774, 13.493], [7.886, 4.836, 12.594], [7.541, 0.888, 11.536], [10.397, 3.982, 12.601], [1.685, 7.072, 7.93], [0.053, 6.23, 6.192], [9.991, 10.393, 6.319], [1.025, 9.971, 6.544], [5.723, 3.374, 12.258], [6.66, 10.376, 8.781], [6.28, 5.552, 6.616], [3.852, 8.416, 7.585], [5.303, 1.534, 5.528], [3.381, 3.003, 6.376], [5.571, 2.79, 7.955], [1.128, 8.597, 5.716], [2.07, 0.302, 13.077], [5.718, 0.02, 5.976], [2.946, 6.941, 5.625], [9.929, 4.632, 17.79], [8.893, 8.987, 17.646], [6.654, 8.987, 21.472], [5.887, 6.144, 17.242], [1.432, -0.102, 19.721], [6.651, 3.741, 21.474], [8.198, 5.135, 19.701], [8.404, 3.414, 23.284], [8.403, 8.666, 23.285], [4.901, 4.855, 21.767], [1.284, 7.755, 14.499], [9.011, 4.113, 14.917], [10.232, 1.2, 19.165], [10.152, 8.989, 21.469], [1.41, 0.972, 23.232], [8.402, 10.104, 21.759], [1.421, 4.084, 17.52], [3.195, 1.434, 19.072], [5.299, 7.492, 15.696], [10.155, 1.014, 21.278], [4.904, 0.972, 23.231], [3.15, 3.742, 21.474], [8.52, 2.102, 18.503], [8.152, 7.497, 18.77], [4.904, 10.102, 21.76], [4.938, 10.319, 19.61], [1.4, 3.412, 23.292], [6.721, 8.65, 15.047], [4.955, 7.562, 19.496], [6.653, 6.265, 21.282], [3.152, 7.518, 22.864], [3.235, 5.221, 17.544], [3.152, 2.266, 22.859], [8.574, 3.05, 16.556], [10.153, 2.268, 22.86], [1.137, 6.051, 11.708], [6.796, 0.167, 14.935], [1.398, 8.666, 23.286], [1.402, 4.853, 21.767], [9.873, 6.137, 19.114], [10.608, 7.975, 18.613], [3.155, 1.019, 21.272], [8.519, 10.299, 19.659], [3.257, 6.297, 19.19], [4.898, 3.412, 23.288], [6.574, 6.377, 19.127], [4.93, 3.886, 17.695], [10.156, 3.738, 21.473], [8.395, 0.976, 23.229], [9.418, 7.791, 16.214], [1.409, 6.225, 23.236], [1.401, 10.105, 21.759], [2.47, 3.161, 14.752], [3.157, 6.268, 21.28], [3.151, 8.993, 21.477], [10.152, 6.264, 21.282], [8.404, 6.224, 23.238], [3.82, 8.821, 14.856], [6.852, 0.892, 18.972], [6.651, 1.015, 21.273], [4.904, 8.662, 23.285], [6.653, 7.516, 22.864], [3.196, 2.767, 17.522], [1.389, 5.328, 19.46], [10.153, 7.521, 22.861], [4.94, 4.933, 19.54], [2.666, 8.1, 18.611], [6.65, 2.267, 22.857], [8.404, 4.854, 21.764], [4.903, 6.222, 23.242], [0.37, 2.502, 16.545], [1.092, 5.479, 15.98], [10.549, 6.809, 15.372], [5.196, 2.24, 18.919], [4.249, 8.988, 18.679], [8.878, 10.502, 11.237], [1.332, 9.258, 18.373], [10.487, 10.327, 17.665], [5.084, 0.753, 15.607], [1.308, 2.458, 19.138], [4.97, 7.828, 11.457], [1.056, 1.692, 14.761], [0.68, 7.422, 12.748], [2.303, 9.211, 14.053], [3.05, -0.105, 17.792], [2.056, 0.036, 15.471], [7.234, 10.23, 17.415], [4.836, 8.829, 17.069], [8.304, 1.386, 15.531], [3.419, 2.181, 11.756], [4.295, 5.844, 14.892], [2.588, 5.218, 14.122], [3.845, 10.141, 16.121]]}, "run_times": ["melt and quench of 2 cells with the learned potential PET-MAD, 64 runs (165 atoms): 3,810 to 7,407 s each on 4 vCPUs (AMD EPYC).", "r²SCAN relaxation, 127 runs (165 atoms): 298 to 1,766 s each on 16 vCPUs (AMD EPYC, Intel Xeon).", "HSE06 single point, 4 runs (165 atoms): 636 to 881 s each on 16 vCPUs (AMD EPYC, Intel Xeon)."]}